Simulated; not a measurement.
{"formula": "InTa(PO4)2(SO4)", "space_group": "Cc", "property": "band gap", "method": {"name": "HSE06, without phonons or spin–orbit coupling, but for the values that name the coupling", "program": "dft"}, "notes": ["The change that spin–orbit coupling makes to the gap is from HSE06 made self-consistent with it.", "Coordinates of k are in the reciprocal axes of the conventional cell."], "caution": "The crystal's structure or ground state is in some doubt; see the notes after the results.", "values": {"band_gap_eV": 5.08, "gap_type": "direct", "valence_top_at": "zone-boundary point k = (1, 0, 0)", "conduction_bottom_at": "zone-boundary point k = (1, 0, 0)", "least_direct_gap_eV": 5.08, "band_gap_with_spin_orbit_eV": 5.03, "least_direct_gap_with_spin_orbit_eV": 5.03}, "structure": {"cell": {"a": 14.635, "b": 8.496, "c": 9.374, "beta": 121.42}, "sites": [["In", "4a", 0.0069, 0.2463, 0.0179], ["Ta", "4a", 0.2061, 0.2586, 0.6148], ["P", "4a", 0.1078, 0.4658, 0.8152], ["P", "4a", 0.4628, 0.3917, 0.8137], ["S", "4a", 0.2503, 0.0971, 0.3188], ["O", "4a", 0.0242, 0.4351, 0.1765], ["O", "4a", 0.0646, 0.3398, 0.8747], ["O", "4a", 0.0559, 0.1979, 0.4676], ["O", "4a", 0.1796, 0.2073, 0.1891], ["O", "4a", 0.1889, 0.4276, 0.4662], ["O", "4a", 0.1786, 0.3861, 0.7544], ["O", "4a", 0.2391, 0.1082, 0.4679], ["O", "4a", 0.2198, 0.0679, 0.7569], ["O", "4a", 0.3599, 0.122, 0.363], ["O", "4a", 0.3593, 0.2899, 0.7534], ["O", "4a", 0.4443, 0.4489, 0.3622], ["O", "4a", 0.4864, 0.4011, 0.6762]], "relaxed_in": "r²SCAN", "starting_structure": "a calculated one from the Materials Project"}, "ground_state": {"method": "r²SCAN", "program": "dft", "energy_above_hull_meV_per_atom": 40, "band_gap_eV": 3.92, "band_gap_with_spin_orbit_eV": 3.86, "magnetic_order": "none"}, "notes_on_the_results": {"notes": ["The valence bands are as high at a point near k = (0.93, 0.27, 0), to within 0.01 eV.", "The remaining notes are on the crystal's structure and ground state.", "The crystal's relaxation moved far from the starting structure."], "on_the_method": {"known_error": "In our tests on 35 oxides of early transition metals to which it gave over 4 eV, HSE06's gap was always wider than the measured one, mostly an edge of absorption, by 1.0 eV on average."}}, "run_times": {"this_property": ["HSE06 single point with band energies, 2 runs (34 atoms): 22 s (8 k-points, bands at 1 k-point) and 60 s (16 k-points, bands at 4 k-points) on 16 vCPUs (AMD EPYC).", "HSE06+SOC single point with band energies (34 atoms, 8 k-points, bands at 1 k-point): 2.0 min on 32 vCPUs (AMD EPYC).", "Together these used 86 vCPU-minutes."]}}